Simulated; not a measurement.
{"step": "CH3C(CH3)O* → CH3C(CH2)O* + H*", "face": "W(110)", "about": "Part of a network of reactions for the thermal atomic layer deposition of W on itself. The slab was cut from the crystal at rev-vdW-DF2's lattice (a = 3.172 Å), and is 6.7 Å thick, with its lowest 50% of atoms held. In rev-vdW-DF2's tests of this slab with Cl, CO and an adatom, a finer k-mesh than the energies' moved an energy of adsorption by up to 0.04 eV (2.1%), a wider cell (where the site was the same) by 0.010 eV (0.5%), and more held layers by 0.02 eV (0.8%), where the percentages are of those energies' mean size.", "method": "Plane-wave PAW DFT in our DFT code. rev-vdW-DF2 made the structures and vibrations, from starts that learned potentials proposed, and r²SCAN+rVV10, optB88-vdW and RPBE are single points on those structures. optB88-vdW is close kin to rev-vdW-DF2, so their agreement shows little, and RPBE has no dispersion, so it binds large fragments too weakly. A star marks what is adsorbed. Each fragment is alone in its cell on a clean face, where a film that grows is crowded and rough. Energies are electronic, with no zero-point energy unless they say so. The slab is W64, with its lowest 32 atoms held, in a cell of 1.14 nm² by 25 Å, with a dipole correction. Its k-mesh is 3×3 for structures and 3×3 for energies, which are extrapolated from a Gaussian smearing of 0.2 eV. Each energy had a search for lower electronic states. rev-vdW-DF2's also tested for a magnet, and the other methods have spin only where it found one. Wavenumbers are with the slab held still, so by the reduced mass the stretch of a bond to one of its atoms is too low, by up to about half where that atom is much the lighter. Reactants and products are each at their lowest found, and apart, from runs that aren't among those timed here. Free molecules and solids were relaxed in rev-vdW-DF2 too, in cells and meshes of their own, and each method has one cutoff for them and the slab. Atoms count as bonded within 1.22 times the sum of their covalent radii plus 0.1 Å, and hollows of different stacking aren't told apart.", "search": "The learned potential PET-MAD began 18 scans and 40 guesses with the bonds half made, and refined the lowest, which it also tried at 24 other places. Another learned potential climbed from 32 copies of the lowest tops. DFT tried 4 of the lowest paths, and a lower one may exist. Moves between sites and conformers are taken to be faster than the step. One calculator jumped between all these structures, which is the likely cause of any warning on its trajectory's energy.", "known_errors": ["Against 15 barriers of small molecules on Ru, Rh, Ir and NiAl, derived from measurements (three are those of functionals that match molecular beams, one of them RPBE), the mean absolute error was 0.41 eV (46% of the mean size) in rev-vdW-DF2, 0.50 (55%) in r²SCAN+rVV10, 0.35 (39%) in optB88-vdW and 0.16 (18%) in RPBE. On average rev-vdW-DF2 put the 7 from the gas 0.56 eV (77%) too low, the 5 splittings on the surface 0.29 eV (31%) too low and the 3 recombinations 0.28 eV (22%) too high. In rev-vdW-DF2, 29 differences between them of over 0.2 eV (0.87 on average) were 58% off, and 86% had the right sign. So rev-vdW-DF2 missed our pass mark (0.2 eV and 25%, with differences under 50% off and 85% right in sign). RPBE met it. Trends between faces are barely tested. No measured case had a halogen, a precursor or a large ligand, or was on Mo or a silicide.", "A random 162 steps were searched again on PET-MAD alone, about three times as hard and from another seed. In rev-vdW-DF2 its top was over 0.1 eV lower (about 14% of a typical barrier) in 24, and that much higher in 11. Only 10 of the lower ones were converged saddles that lead to the products, and those were at most 0.5 eV lower.", "As a test of the program alone, VASP made r²SCAN+rVV10 single points on the same structures for 1099 steps of smaller fragments without spin. Its barriers differed from our DFT code's by a mean 0.004 eV (0.6% of their mean size), and by at most 0.03."], "outcome": "The top is a saddle that was converged on DFT's forces, with a negative curvature along its mode. DFT relaxations from its two sides gave the structures before and after it. Those could stop at 0.05 eV/Å, so either may be a shelf and no true minimum.", "top_above_the_reactants_eV": {"rev-vdW-DF2": 0.46, "r²SCAN+rVV10": 0.43, "optB88-vdW": 0.57, "RPBE": 0.54, "range": "0.14 eV, 28% of their mean size (0.14 eV without RPBE)"}, "top_above_the_free_molecule_eV": {"rev-vdW-DF2": -1.5, "r²SCAN+rVV10": -1.83, "optB88-vdW": -1.4, "RPBE": -0.2, "range": "1.63 eV, 132% of their mean size (0.43 eV without RPBE)", "signs": "agree"}, "reaction_energy_eV": {"rev-vdW-DF2": -0.73, "r²SCAN+rVV10": -0.88, "optB88-vdW": -0.6, "RPBE": -0.65, "range": "0.28 eV, 39% of their mean size (0.28 eV without RPBE)", "signs": "agree"}, "rates": {"about": "By transition-state theory, at kT/h over the highest in free energy of the top and the two sides, with no tunnelling, diffusion or count of equivalent paths. Where two fragments meet, a constant is per site, and is to be multiplied by both coverages. The adsorbate's atoms vibrate harmonically on a rigid slab, with imaginary modes and those under 50 cm⁻¹ raised to that, which understates the entropy of what is loosely bound.", "°C": [200, 300, 400], "forward": {"rev-vdW-DF2_zero_point_change_to_the_top_eV": -0.12, "rev-vdW-DF2_prefactor_over_the_top_at_300_°C_per_s": "6.0e+12", "log10_rate_constant_per_s": {"rev-vdW-DF2": [9.1, 9.8, 10.3], "r²SCAN+rVV10": [9.5, 10.1, 10.5], "optB88-vdW": [8.0, 8.8, 9.5], "RPBE": [8.3, 9.1, 9.7], "range": [1.5, 1.3, 1.0], "range_without_RPBE": [1.5, 1.3, 1.0]}}, "backward": {"rev-vdW-DF2_zero_point_change_to_the_top_eV": 0.01, "rev-vdW-DF2_prefactor_over_the_top_at_300_°C_per_s": "2.3e+13", "log10_rate_constant_per_s": {"rev-vdW-DF2": [0.6, 2.9, 4.5], "r²SCAN+rVV10": [-0.6, 1.9, 3.6], "optB88-vdW": [0.8, 3.1, 4.6], "RPBE": [0.6, 2.9, 4.5], "range": [1.4, 1.2, 1.0], "range_without_RPBE": [1.4, 1.2, 1.0]}}, "from_the_gas": {"about": "Of an ideal gas that is trapped at every collision, and then either leaves or takes this step, on 15 sites a nm².", "collisions_per_site_and_s_at_10_Pa": [11000.0, 9600.0, 8900.0], "log10_chance_per_collision": {"rev-vdW-DF2": [0.0, 0.0, 0.0], "r²SCAN+rVV10": [0.0, 0.0, 0.0], "optB88-vdW": [0.0, 0.0, 0.0], "RPBE": [-2.6, -3.0, -3.3], "range": [2.6, 3.0, 3.3], "range_without_RPBE": [0.0, 0.0, 0.0]}}}, "in_rev-vdW-DF2": {"apart": {"CH3C(CH3)O*": "C to 1 W; O to 3 W", "CH3C(CH2)O*": "C to 2 W; H to 1 W; C to 1 W; O to 2 W", "H*": "H to 3 W"}, "along_the_path": {"before": {"eV_against_the_top_on_the_structures_mesh": -0.23, "parting_C1–H3_Å": 1.15, "bonded": "C to 1 W; H to 1 W; C to 2 W; O to 2 W"}, "top": {"eV_against_the_top_on_the_structures_mesh": 0.0, "parting_C1–H3_Å": 1.5, "bonded": "C to 1 W (×2); H to 2 W; O to 2 W"}, "after": {"eV_against_the_top_on_the_structures_mesh": -0.56, "parting_C1–H3_Å": 2.42, "bonded": "C to 1 W; H to 3 W; C to 2 W; O to 2 W"}}, "at_the_top": {"bonds_to_the_slab_Å": {"C1–W(s)": [2.38], "H3–W(s)": [1.86, 2.14], "C5–W(s)": [2.3], "O10–W(s)": [2.13, 2.19]}, "own_bonds_Å": {"C1–C5": 1.46, "C5–C6": 1.51, "C5–O10": 1.44}, "bader_charge_e": -1.07, "bader_charges_e": {"C1": -0.16, "C5": 0.19, "C6": 0.01, "O10": -1.08}, "work_function_eV": {"clean": 5.02, "with_it": 4.38}, "d_band_centre_of_the_bonded_atoms_when_clean_eV": 0.0, "largest_move_of_a_slab_atom_Å": 0.18, "wavenumbers_cm-1": "932i 78 93 158 198 215 307 318 449 510 559 562 744 863 941 984 1030 1052 1135 1231 1347 1382 1405 1436 1577 2893 2944 2977 3024 3075", "structure_Å": "C1 0.00 0.00 2.44; H2 0.14 -0.87 3.09; H3 -0.82 -0.71 1.42; H4 -0.83 0.66 2.75; C5 1.23 0.67 2.05; C6 2.42 0.52 2.99; H7 3.37 0.86 2.54; H8 2.24 1.12 3.89; H9 2.53 -0.54 3.28; O10 1.00 2.03 1.64; W(s) 0.46 -0.33 0.13; W(s) -2.33 -0.22 -0.02; W(s) -0.45 2.43 0.05; W(s) 2.33 2.42 0.02"}}, "notes": ["No barrier was sought between the gas and its adsorbed state."], "run_times": ["a search for a fragment's poses with the learned potential PET-MAD (74 atoms): 333 s on 16 vCPUs (AMD EPYC).", "a search for a step's saddles with the learned potential PET-MAD (74 atoms): 819 s on 16 vCPUs (Intel Xeon).", "rev-vdW-DF2 search for a saddle and its ends in our DFT code, with the learned potential PET-MAD choosing the steps, 2 runs (74 atoms): 1,047 to 1,145 s each on 16 vCPUs (AMD EPYC, Intel Xeon).", "rev-vdW-DF2 relaxation of a slab in our DFT code (64 atoms): 78 s on 16 vCPUs (Intel Xeon).", "rev-vdW-DF2 single point on a slab in our DFT code, with a search for lower electronic states, 3 runs (64 to 74 atoms): 122 to 512 s each on 16 vCPUs (AMD EPYC, Intel Xeon).", "r²SCAN+rVV10 single point on a slab in our DFT code, with a search for lower electronic states, 2 runs (64 to 74 atoms): 151 to 688 s each on 16 vCPUs (AMD EPYC, Intel Xeon).", "optB88-vdW single point on a slab in our DFT code, with a search for lower electronic states, 2 runs (64 to 74 atoms): 45 to 122 s each on 16 vCPUs (AMD EPYC, Intel Xeon).", "RPBE single point on a slab in our DFT code, with a search for lower electronic states, 2 runs (64 to 74 atoms): 29 to 100 s each on 16 vCPUs (AMD EPYC, Intel Xeon).", "searches for saddles and their ends with a learned potential, and not DFT (74 atoms): 15 s on one shared H100.", "rev-vdW-DF2 force constants of an adsorbate by finite differences in our DFT code, 2 runs (74 atoms): 870 to 2,550 s each on 16 vCPUs (AMD EPYC, Intel Xeon)."]}